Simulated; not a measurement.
{"property": "binding of a point defect to a dislocation", "host": "GaAs", "host_structure": "zinc-blende", "dislocation": "30° Shockley partial", "burgers_vector": "1/6⟨112⟩, 2.31 Å long", "line": "⟨110⟩", "glide_plane": "{111}", "core": "As core", "form": "glide set, with its core atoms paired along the line", "defect": "As vacancy", "series": ["Substitutes for As, and its vacancy, at the 30° Shockley partial (As core) in GaAs, by defect", "As vacancy at the dislocations of GaAs, by dislocation"], "definition": "The defect's energy in the perfect crystal less that at its best place found at the core, each over the same cell without it, so that a positive value means attraction. The defect is defined by the atoms added and removed, and may take any shape. The main value has the Fermi level at the middle of each method's own gap, and on each side the charge that HSE06 makes stable there, among those found. The cores' own bands keep their filling.", "cell": "A periodic cell of 576 atoms, 16.0 Å long along the line, has two straight dislocations of opposite sign, joined by a ribbon of intrinsic stacking fault. Each lies 19 Å from the nearest other, and the cell was strained to cancel its mean stress, except along the line. The two cores are chemically unlike, and can carry opposite charges, which shifts each one's electrostatic potential. One dislocation takes the defect.", "method": "Plane-wave PAW DFT in our DFT code, at 0 K, with no vibrations or spin–orbit coupling. Every run has a cutoff of 330 eV (the middle of its fade, and below the program's default for many elements), with our DFT code's larger frozen core for As, and Gaussian smearing of 0.01 eV. r²SCAN relaxed the structures, at its own lattice. The values in HSE06 and a dielectric-dependent r²SCAN hybrid (8.6% exact exchange, which is 1/ε∞ in r²SCAN) are single points on those. Each supercell's energy follows our DFT code's search for lower electronic states, magnetic ones included. The reference is a perfect supercell of 576 atoms with the same length along the line. Forces are under 0.02 eV/Å, at the k-point (¼, ¼, ¼). Charged cells have Kumagai and Oba's correction, with r²SCAN's static permittivity (a mean of 13.7), and the two cells are aligned by the potential at the atoms farthest from the cores. A charge counts only where our own test finds its carriers bound to the defect, and not spread through the cell or along a core. A carrier that only a hybrid's own relaxation would trap is missed.", "search": "At the core the learned potential PET-MAD made 62 relaxations, from unlike sites and from random leaps. At each charge of the main search another learned potential relaxed 42 starts. In 128 more in all, a neighbour had filled the vacancy. DFT relaxed 41 structures: the lowest of those and some sites picked for their strain or bonding, and at other charges its own lowest and some with a bond opened. The perfect crystal was searched likewise, with 31 in DFT.", "known_errors": "This kind of calculation missed its small check against measurements. In Si, r²SCAN binds neutral O 44% and neutral B 90% more strongly than measured, and neutral Au 53% more weakly, though measurements average over sites. A weaker check of sites, mostly against images of nitride alloys, passed with 9 of 10: in eight cases in GaN, AlN and diamond (four from one experiment) r²SCAN puts the solute on the observed side of the core, as its size alone would, and in GaN it picks the dislocation that gathers more Al, but not the one that gathers more Mg. Binding energies in other hosts, and the charge levels, are unchecked. In 15 repeats, a cell with 1.8 times the atoms changed r²SCAN's binding by 0.025 eV (3%) on average, and by up to 0.08 eV (20%) for a charged dopant in GaAs. In 5, a longer line changed it by 0.016 eV (1%) on average. In 29 random cases, two searches from different seeds, one twice as wide and neither with exchanges of atoms, gave main values within 0.05 eV in 25. For a vacancy and an interstitial in SiC they differed by 0.6 and 0.7 eV (19 and 66%). In 6 cases the energy at some charge differed by over 0.1 eV, so the other charges and the levels are less sure. On 67 bindings in 14 semiconductors, r²SCAN in VASP differed by 0.024 eV (2%) on average, and at most by 0.18 eV (43%), for Cu in InP. That leaves out five in which VASP ended in another spin state, and those in which it gave no value. In 58 tests of r²SCAN, PBEsol and RPBE on small cells, these settings gave forces within 0.5% of those at 600 eV with the default cores.", "doubts": ["A charged defect's binding here includes the electrostatic potential of a charged line, which depends on the distance to the other core, and in a real crystal on its screening."], "charge": {"at_the_core": -1, "in_the_perfect_crystal": 1}, "binding_energy_eV": {"r²SCAN": 1.81, "HSE06": 1.73, "dielectric-dependent r²SCAN hybrid": 1.85}, "agreement": "All find attraction. They span 0.12 eV, or 7% of their mean size.", "by_charge": {"+3": {"r²SCAN at the core": "leaves holes in a band", "r²SCAN in the perfect crystal": "4 Ga at 2.98 Å from the defect's middle, 0.0 μB, and metastable, as freeing carriers to a band gains 0.31 eV"}, "+2": {"r²SCAN at the core": "not calculated", "r²SCAN in the perfect crystal": "4 Ga at 2.69–2.74 Å from the defect's middle, 1.0 μB, and metastable, as freeing carriers to a band gains 0.28 eV"}, "+1": {"r²SCAN at the core": "1 As + 2 Ga at 2.39–2.88 Å from the defect's middle, 0.0 μB", "r²SCAN in the perfect crystal": "2 Ga at 2.01–2.03 Å from the defect's middle, 0.0 μB", "binding_eV": {"r²SCAN": 1.14, "HSE06": 1.12}}, "0": {"r²SCAN at the core": "2 Ga + 1 As at 1.98–2.47 Å from the defect's middle, 1.0 μB, and metastable, as freeing carriers to a band gains 0.09 eV", "r²SCAN in the perfect crystal": "3 Ga at 1.98–2.28 Å from the defect's middle, 1.0 μB"}, "−1": {"r²SCAN at the core": "3 Ga at 2.26–2.68 Å from the defect's middle, 0.0 μB", "r²SCAN in the perfect crystal": "4 Ga at 2.05–2.06 Å from the defect's middle, 0.0 μB", "binding_eV": {"r²SCAN": 1.93, "HSE06": 1.9}}, "−2": {"r²SCAN at the core": "3 Ga at 2.17–2.55 Å from the defect's middle, 1.0 μB, but not stable while the clean core is neutral, so the core itself may hold these carriers", "r²SCAN in the perfect crystal": "3 As + 1 Ga at 2.18–2.40 Å from the defect's middle, 1.0 μB, and metastable, as freeing carriers to a band gains 0.16 eV"}, "−3": {"r²SCAN at the core": "3 As + 1 Ga at 2.24–2.37 Å from the defect's middle, 0.0 μB, but not stable while the clean core is neutral, so the core itself may hold these carriers", "r²SCAN in the perfect crystal": "3 As + 1 Ga at 2.17–2.53 Å from the defect's middle, 0.0 μB"}}, "charge_levels": {"about": "Transitions between the charges that count, in eV above the perfect crystal's valence edge, so with no shallow, hydrogen-like ones. HSE06 has only the charges that r²SCAN makes stable, or nearly so, in or near its gap, at the core or in the crystal. The core's are given only within the window in which the clean core stays neutral, as judged by the clean array's bands and by opening a bond to trap two carriers.", "r²SCAN": {"crystal's_gap": 0.96, "in_the_perfect_crystal": {"+1/−1": 0.54, "−1/−3": 0.85}, "window": [0.1, 0.65], "at_the_core": {"+1/−1": 0.14}, "binding_eV_with_the_Fermi_level_at_the_window's_ends": [1.14, 1.93]}, "HSE06": {"crystal's_gap": 1.36, "in_the_perfect_crystal": {"+3/+1": 0.07, "+1/−1": 0.76, "−1/−3": 1.18}, "window": [0.12, 0.93], "at_the_core": {"+1/−1": 0.38}, "binding_eV_with_the_Fermi_level_at_the_window's_ends": [1.12, 1.9]}}, "by_place": {"about": "r²SCAN's binding at each unlike place that it relaxed, with the charge +1 there and in the perfect crystal. It leaves out 1 where the defect didn't hold that charge or the other dislocation changed, which may be lower.", "columns": ["x from the core's middle (Å)", "y", "the clean site's volume (% over the crystal's)", "nearest atoms", "binding (eV)"], "rows": [[-0.2, -1.0, 4.6, "1 As + 2 Ga at 2.39–2.88 Å from the defect's middle", 1.14], [-0.2, -1.0, 5.3, "1 As + 3 Ga at 2.41–3.01 Å from the defect's middle", 1.05], [-0.2, -1.0, 5.3, "3 Ga + 1 As at 2.72–3.27 Å from the defect's middle", 0.94], [9.7, 9.0, 0.1, "2 Ga at 2.01–2.02 Å from the defect's middle", 0.02, "between the dislocations"]]}, "structures_in_r²SCAN": {"about": "Of the main states. Atoms are given in Å from the middle of the defect, with z along the line, and at the core y normal to {111}. The crystal's nearest neighbours are 2.45 Å apart.", "clean_core": {"period_ang": 8.02, "in_8.02_ang_of_line": {"rings_of_3_4_5_or_7_atoms": {"5": 3}, "atoms_without_their_four_usual_neighbours": {"As bonded to 1 As and 3 Ga": 2}}, "shortest_and_longest_bonds_ang": {"Ga–As": [2.4, 2.56], "As–As": [2.53, 2.53]}, "least_and_greatest_bond_angle_deg": [91, 124]}, "at_the_core": {"ang_from_the_core's_middle": 1.0, "side": "the extra half-plane's (compressed)", "clean_site's_Voronoi_volume_percent_over_the_crystal's": 5.3, "clean_site's_neighbours": {"As": 1, "Ga": 3}, "electron's_potential_energy_at_the_clean_site_over_the_far_atoms'_eV": -0.57, "nearest_atoms": "3 Ga at 2.26–2.68 Å from the defect's middle", "ang_off_its_site": 0.51, "host_atoms_that_moved_over_0.3_bonds": 1, "moment_added_to_the_cell_muB": 0.0, "charge_correction_eV": 0.05, "atoms": ["Ga -0.21 -1.79 1.36", "Ga -1.69 0.56 1.64", "Ga 2.31 1.09 0.81", "As 0.98 -2.89 -0.69", "As -3.14 0.14 -0.38", "Ga -1.99 0.97 -2.39", "As 3.25 0.18 -1.21", "Ga -0.03 -2.22 -2.81", "As -0.12 0.05 -3.60", "As 1.79 3.43 0.43", "Ga 2.03 0.99 -3.23", "Ga 3.31 -2.26 -0.97", "As -2.33 -3.09 1.46", "As -1.69 3.20 2.04", "Ga -3.42 -2.30 -0.55", "As 3.12 0.17 2.93", "As -1.78 3.41 -1.97"]}, "in_the_perfect_crystal": {"nearest_atoms": "2 Ga at 2.01–2.03 Å from the defect's middle", "ang_off_its_site": 0.0, "host_atoms_that_moved_over_0.3_bonds": 0, "moment_added_to_the_cell_muB": 0.0, "charge_correction_eV": 0.06, "atoms": ["Ga -0.98 0.44 -1.70", "Ga -0.12 -2.01 -0.21", "Ga 2.68 0.94 -0.01", "Ga -1.36 0.95 2.34", "As 1.06 -3.10 1.83", "As -1.11 3.04 -1.91", "As -3.42 -0.03 -1.98", "As 0.00 -0.03 -3.95", "As -2.30 -3.22 -0.03", "As 1.12 -3.22 -2.01", "As 3.48 -0.01 2.04", "As 2.31 3.31 0.01", "As -1.15 3.31 2.01", "As 0.02 -0.01 4.05", "As 3.49 -0.02 -2.06", "As -3.53 -0.02 2.00"]}}, "run_times": ["r²SCAN relaxation of the host alone in the dipole's cell, with a search for lower electronic states, in our DFT code (576 atoms): 48 s on one H200.", "a search of a defect's sites and shapes, with the learned potential PET-MAD, 2 runs (576 atoms): 185 to 223 s each on 16 vCPUs (AMD EPYC, Intel Xeon).", "r²SCAN relaxation of the defect in the dipole's cell, with a search for lower electronic states, in our DFT code, 20 runs (575 atoms): 46 to 122 s each on one H100.", "r²SCAN relaxation of the defect in the dipole's cell, with a search for lower electronic states, in our DFT code, 21 runs (575 atoms): 45 to 117 s each on one H200.", "relaxations with a learned potential, and not DFT, 21 runs (575 atoms): 4 to 20 s each on one shared H100.", "HSE06 single point of the defect in the dipole's cell, with a search for lower electronic states, in our DFT code, 3 runs (575 atoms): 97 to 112 s each on one H100.", "HSE06 single point of the host alone in the dipole's cell, with a search for lower electronic states, in our DFT code (576 atoms): 93 s on one H100.", "HSE06 single point of the defect in the dipole's cell, with a search for lower electronic states, in our DFT code (575 atoms): 90 s on one H200.", "r²SCAN relaxation of carriers that the clean core traps, in the dipole's cell, with a search for lower electronic states, in our DFT code (576 atoms): 52 s on one H200.", "r²SCAN relaxation of carriers that the clean core traps, in the dipole's cell, with a search for lower electronic states, in our DFT code (576 atoms): 54 s on one H100.", "HSE06 single point of carriers that the clean core traps, in the dipole's cell, with a search for lower electronic states, in our DFT code (576 atoms): 89 s on one H200.", "dielectric-dependent r²SCAN hybrid single point of the defect in the dipole's cell, with a search for lower electronic states, in our DFT code (575 atoms): 125 s on one H100.", "dielectric-dependent r²SCAN hybrid single point of the host alone in the dipole's cell, with a search for lower electronic states, in our DFT code (576 atoms): 113 s on one H200.", "r²SCAN relaxation of the host alone in the perfect supercell, with a search for lower electronic states, in our DFT code (576 atoms): 41 s on one H100.", "r²SCAN relaxation of the defect in the perfect supercell, with a search for lower electronic states, in our DFT code, 20 runs (575 atoms): 44 to 157 s each on one H100.", "r²SCAN relaxation of the defect in the perfect supercell, with a search for lower electronic states, in our DFT code, 11 runs (575 atoms): 43 to 133 s each on one H200.", "HSE06 single point of the defect in the perfect supercell, with a search for lower electronic states, in our DFT code (575 atoms): 89 s on one H200.", "HSE06 single point of the host alone in the perfect supercell, with a search for lower electronic states, in our DFT code (576 atoms): 87 s on one H200.", "HSE06 single point of the defect in the perfect supercell, with a search for lower electronic states, in our DFT code, 3 runs (575 atoms): 95 to 100 s each on one H100.", "dielectric-dependent r²SCAN hybrid single point of the defect in the perfect supercell, with a search for lower electronic states, in our DFT code (575 atoms): 127 s on one H100.", "dielectric-dependent r²SCAN hybrid single point of the host alone in the perfect supercell, with a search for lower electronic states, in our DFT code (576 atoms): 114 s on one H200."]}